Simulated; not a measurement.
{"formula": "Y3Zn11", "space_group": "Immm", "property": "relaxed structure and formation energy", "method": {"name": "r²SCAN", "program": "dft", "known_error": "On alloys and other crystals with few anions or none in our tests, it missed measured formation enthalpies by 0.05 eV per atom and volumes by 1.5% on average."}, "notes": ["A learned potential took the relaxation's first steps, and DFT finished it. No distortion of lower symmetry was looked for, except any that an order of spins or orbitals brings, so the crystal may be unstable against one.", "The hull is built from a list of measured and predicted phases of these elements, in the same method. Most of those were relaxed by a learned potential and then loosely by DFT, which in a few left the potential's cell as it was.", "In our tests the cohesive energies of 22 transition metals missed by 0.4 eV per atom on average, and a compound carries its elements' errors in proportion.", "The states at the Fermi level are averaged over about 0.1 eV.", "A label such as Y1 counts that element's sites, in the structure's order.", "The formation energy is relative to hcp Y (ferromagnetic in r²SCAN, unlike the real metal; the moments lower it by about 40 meV per atom) and hcp Zn.", "Our list of phases has no other structure of this formula, so none was compared."], "values": {"formation_energy_eV_per_atom": -0.381, "energy_above_hull_meV_per_atom": 0, "cohesive_energy_eV_per_atom": 2.42, "band_gap_eV": 0.0, "states_at_fermi_level_per_eV_per_atom": 0.41, "unenhanced_sommerfeld_coefficient_mJ_per_K2_per_mol_of_atoms": 0.97, "density_g_per_cm3": 6.71, "volume_Å3_per_atom": 17.42, "magnetic_order": "none", "dimensions_of_bonding": 3, "is_polar": false, "nearest_neighbours_Å": {"Zn–Zn": 2.47, "Y–Zn": 3.02}, "neighbours": {"Y1": "16 Zn (4 at 3.05, 8 at 3.20 and 4 at 3.53 Å)", "Y2": "16 Zn at 3.02 to 3.41 Å", "Zn1": "8 Zn (4 at 2.62 and 4 at 2.70 Å) and 4 Y at 3.41 Å", "Zn2": "9 Zn (8 at 2.54 to 2.82 and 1 at 3.23 Å) and 4 Y (2 at 3.09 and 2 at 3.53 Å)", "Zn3": "6 Zn at 2.51 to 2.82 Å and 4 Y (2 at 3.02, 1 at 3.05 and 1 at 3.17 Å)", "Zn4": "5 Zn at 2.47 to 2.70 Å and 5 Y (2 at 3.04, 2 at 3.20 and 1 at 3.23 Å)"}, "shortest_distances_of_other_pairs_Å": {"Y–Y": 3.76}, "lowest_mixture_of_other_formulas": [{"formula": "YZn3", "space_group": "Pnma", "share_of_atoms": 0.571, "formation_energy_eV_per_atom": -0.407, "structure_is_from": "the Materials Project"}, {"formula": "YZn5", "space_group": "P6/mmm", "share_of_atoms": 0.429, "formation_energy_eV_per_atom": -0.345, "structure_is_from": "the Materials Project"}], "energy_above_that_mixture_meV_per_atom": -1}, "structure": {"cell": {"a": 4.328, "b": 8.809, "c": 12.791}, "sites": [["Y", "2a", 0, 0, 0], ["Y", "4i", 0, 0, 0.2936], ["Zn", "2d", 0.5, 0, 0.5], ["Zn", "4h", 0, 0.1831, 0.5], ["Zn", "8l", 0, 0.2816, 0.1388], ["Zn", "8l", 0, 0.3598, 0.3428]], "relaxed_in": "r²SCAN", "before_relaxation": {"source": "a calculated one from the Materials Project", "space_group": "Immm", "cell": {"a": 4.331, "b": 8.81, "c": 12.816}, "sites": [["Y", "2a", 0, 0, 0], ["Y", "4i", 0, 0, 0.2944], ["Zn", "2d", 0.5, 0, 0.5], ["Zn", "4h", 0, 0.1859, 0.5], ["Zn", "8l", 0, 0.2821, 0.1389], ["Zn", "8l", 0, 0.3604, 0.3418]]}}, "notes_on_the_results": {"notes": ["The relaxed crystal is itself among the listed phases, one from the Materials Project, and the Materials Project or the COD lists a sample in its space group.", "No lower state came from starting with parallel spins."]}, "run_times": {"relaxation_and_ground_state": ["r²SCAN single point, 4 runs (14 atoms): from 17 s (135 k-points, light settings) to 1.8 min (135 k-points, spin-polarised, light settings) on 4 vCPUs, summing to 3.2 min.", "r²SCAN single point (14 atoms, 400 k-points): 13 s on 16 vCPUs (AMD EPYC).", "r²SCAN relaxation (14 atoms, 144 k-points, 7 steps): 27 s on 16 vCPUs (AMD EPYC).", "r²SCAN single point with band energies (14 atoms, 189 k-points, bands at 161 k-points): 24 s on 16 vCPUs (AMD EPYC).", "Together these used 30 vCPU-minutes."]}}